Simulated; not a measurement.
{"formula": "Y4OsCl4", "space_group": "C2/c", "property": "spin–orbit splittings at the band edges", "method": {"name": "r²SCAN with spin–orbit coupling", "program": "dft", "known_error": "In our tests on 11 semiconductors with no atom heavier than tellurium, r²SCAN's split-off energies were typically 5% under the measured ones (in Carrier and Wei, arXiv:cond-mat/0403409), while its gaps are usually too narrow, and its spin splittings have had only one test against measurement (Sakano et al., arXiv:1205.3005)."}, "notes": ["The bands, and so the gap, were made self-consistent with spin–orbit coupling, with no atom moved.", "The crystal has an inversion, which with time reversal keeps every level twofold, so no band's spins are split.", "Coordinates of k are in the reciprocal axes of the conventional cell.", "The remaining notes are on the crystal's structure and ground state.", "With spin–orbit coupling a gap in r²SCAN+rVV10 is usually too narrow, so it needn't be nearer the real one than the gap without."], "caution": "The crystal's structure or ground state is in some doubt; see the notes after the results.", "values": {"r²SCAN_gap_without_the_coupling_eV": 0.87, "r²SCAN_gap_with_the_coupling_eV": 0.75, "valence_top_at": "zone-boundary point k = (1, 0, 0)", "conduction_bottom_at": "Γ", "valence_spin_splitting_meV": 0, "valence_spin_splitting_coefficient_α_eV_Å": 0, "conduction_spin_splitting_meV": 0, "conduction_spin_splitting_coefficient_α_eV_Å": 0}, "structure": {"cell": {"a": 12.072, "b": 11.901, "c": 6.491, "beta": 90.37}, "sites": [["Y", "8f", 0.0771, 0.1842, 0.4873], ["Y", "8f", 0.1821, 0.0773, 0.0089], ["Os", "4e", 0, 0.9927, 0.25], ["Cl", "8f", 0.1206, 0.3035, 0.1014], ["Cl", "8f", 0.1958, 0.3844, 0.6014]], "relaxed_in": "r²SCAN+rVV10", "starting_structure": "a calculated one from the Open Quantum Materials Database"}, "ground_state": {"method": "r²SCAN+rVV10", "program": "dft", "energy_above_hull_meV_per_atom": 0, "magnetic_order": "none"}, "notes_on_the_results": {"notes": ["Without the coupling, the valence edge at the zone-boundary point k = (1, 0, 0) has three levels within 662 meV. With it, the second pair of levels there lies 182 meV lower than the first, and the third 928 meV lower. The closest fit to one threefold level has a split-off energy of 541 meV. That doesn't count as a value, since levels so far apart may be unrelated, and fit by chance.", "Without the coupling, the conduction edge isn't a threefold level that lies clear of the other bands, so it gets no split-off energy.", "The remaining notes are on the crystal's structure and ground state.", "At its size, the gap in r²SCAN+rVV10 is typically 20 to 40% too narrow, by our tests, and can be under half the real one."]}, "run_times": {"this_property": ["r²SCAN single point (18 atoms, 24 k-points): 20 s on 4 vCPUs (Intel Xeon).", "r²SCAN single point (18 atoms, 90 k-points): 9 s on 16 vCPUs (Intel Xeon).", "r²SCAN single point with band energies, 3 runs (18 atoms, 48 k-points): from 15 s (bands at 30 k-points) to 33 s (bands at 107 k-points) on 16 vCPUs (Intel Xeon), summing to 74 s.", "r²SCAN+SOC single point with band energies (18 atoms, 30 k-points, with a search for the band edges over many further k-points): 42 s on 16 vCPUs (Intel Xeon).", "Together these used 35 vCPU-minutes."]}}